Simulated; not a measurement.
{"reaction": "LaCl2(NEtMe) → LaCl2 + NEtMe", "what": "Loss of NEtMe from dichloro(ethylmethylamido)lanthanum as a radical, in the gas", "ligands": {"NEtMe": "ethylmethylamido"}, "about": "Each species is calculated as one uncharged molecule in vacuum, in its lowest form found, whatever its form in a real solid, liquid or vapour. Molecules are chosen to fill series, and some have never been made.", "series": ["Loss of NEtMe from MCl2(NEtMe) as a radical, in the gas", "Loss of X from LaCl2X as a radical, in the gas", "Loss of NEtMe from La(NEtMe)Z2 as a radical, in the gas"], "method": {"program": "The DFT code, in Gaussian basis sets, with all electrons and scalar relativity (X2C).", "structures": "Shapes, conformers and spins were searched with the learned potential OrbMol-v2. The lowest few of each spin were then relaxed in PBE0-D3(BJ), which also gave the harmonic vibrations. That used x2c-TZVPPall on C and H, and the energies' basis on other atoms.", "energies": "Single points on those structures, each with a search for lower electronic states, in x2c-TZVPPall (quadruple zeta from K on) with added diffuse functions, and with no counterpoise correction. Open shells are unrestricted, and so is a singlet where that lowers it. Each species has the spin that is lowest in ωB97M-V, which is the main method. ωB97M(2) is a double hybrid. Its second-order term can fail badly for a partly filled d shell, above all in the first row.", "CCSD(T)": "On restricted Hartree–Fock orbitals, in x2c-TZVPPall, plus MP2's change on going to x2c-QZVPPall with added diffuse functions. Hf to Hg instead have cc-pwCVTZ-PP and cc-pwCVQZ-PP, with core potentials. The valence is correlated, with any shells just under it, and the rest is frozen. It isn't extrapolated to a complete basis.", "thermal_terms": "An ideal gas at 1 bar, of rigid rotors with PBE0-D3(BJ)'s unscaled harmonic vibrations. The entropy of modes under about 100 cm⁻¹ is damped by Grimme's formula. Only one conformer counts, so entropies and free energies of floppy molecules are rough. All the methods share these terms, and the spin–orbit shift.", "charges_and_bond_orders": "Intrinsic charges and spin populations come from the DFT code's own form of intrinsic atomic orbitals, and bond orders are Wiberg–Mayer indices in similar orbitals.", "spin_orbit_coupling": "Its shift is that of self-consistent two-component PBE0, in a triple-zeta basis with spin–orbit core potentials on heavy atoms. A light degenerate radical has its first-order lowering instead, and a free F, Cl or Br atom has its hydride's shift plus that lowering (an atom's from the DFT code's built-in PBE atom)."}, "check_against_measurements": "This reaction counts as unchecked, as the check had too few cases like it. On 30 measured transition metals' bond enthalpies (nearly all to F, Cl or methyl, and none of them to Zr or Hf), ωB97M-V is off by a mean of 18 kJ/mol (4.8%), and passes the marks that were set beforehand.", "check_of_the_search": "Of 139 random reactions that were searched again, with 2.5 times the effort and other random starts, 0 of 263 species and 2 of 32 saddles came out over 4 kJ/mol lower. The largest fall in a barrier was 41 kJ/mol (13%). The reaction enthalpies moved by a mean of 0.1 kJ/mol (0.04%). That leaves out 1 whose repeat hadn't ended.", "products_less_reactants": {"enthalpy_at_298_K_kJ_per_mol": {"ωB97M-V": 374.7, "PBE0-D3(BJ)": 357.0, "r²SCAN-D4": 347.3, "ωB97M(2)": 369.9, "CCSD(T)": 369.8}, "agreement": "The 5 values agree on its sign. They span 27 kJ/mol, or 7% of ωB97M-V's.", "its_parts_kJ_per_mol": {"ωB97M-V electronic energy": 383.7, "spin–orbit shift": 0.0, "PBE0-D3(BJ) zero-point energy": -8.9, "heating to 298 K": -0.2}, "PBE0-D3(BJ)_entropy_at_298_K_J_per_mol_K": 178, "ωB97M-V_Gibbs_energy_at_1_bar_kJ_per_mol": {"298 K": 322, "500 K": 284, "700 K": 246}, "D3(BJ)_dispersion's_part_of_PBE0's_value_kJ_per_mol": 12.8}, "the_broken_bond_in_PBE0-D3(BJ)": {"ligand": "NEtMe", "distances_Å": {"La–N": 2.203}, "bond_order": 1.1, "relaxed_force_constant_N_per_m": 222, "ligand's_intrinsic_charge_e": -0.25, "ligand's_Bader_charge_e": -0.57, "electronic_energy_to_part_the_unrelaxed_fragments_kJ_per_mol": 373, "their_relaxation_afterwards_kJ_per_mol": {"the rest": -7, "the ligand": -2}}, "ceilings_on_the_rate": {"method": "A rough ceiling, as no path was searched: the equilibrium constant, times the rate at which the two products would rejoin if every collision of hard spheres 5 Å across did so, and at most kT/h. A barrier to rejoining, a change of spin or the need to line up makes the real rate lower, perhaps by powers of ten. It's the forward rate alone, in the high-pressure limit, so a small molecule at a reactor's pressure can be far slower, and a surface far faster. The rates aren't checked against measurements, and an error of 10 kJ/mol changes one 8-fold at 300 °C. The methods share their entropies, whose error can be tenfold too, and isn't in the spread.", "200 °C": {"log10_of_the_rate_per_s": {"ωB97M-V": -22.1, "PBE0-D3(BJ)": -20.2, "r²SCAN-D4": -19.1, "ωB97M(2)": -21.6, "CCSD(T)": -21.6}, "spread_across_methods_in_powers_of_ten": 3.0, "in_ωB97M-V": {"set_by": "the products' parting", "ΔH_kJ_per_mol": 373, "log10_of_the_prefactor_of_exp(−ΔH/RT)_per_s": 19.0}}, "300 °C": {"log10_of_the_rate_per_s": {"ωB97M-V": -14.9, "PBE0-D3(BJ)": -13.3, "r²SCAN-D4": -12.4, "ωB97M(2)": -14.5, "CCSD(T)": -14.4}, "spread_across_methods_in_powers_of_ten": 2.5, "in_ωB97M-V": {"set_by": "the products' parting", "ΔH_kJ_per_mol": 371, "log10_of_the_prefactor_of_exp(−ΔH/RT)_per_s": 19.0}}, "400 °C": {"log10_of_the_rate_per_s": {"ωB97M-V": -9.8, "PBE0-D3(BJ)": -8.4, "r²SCAN-D4": -7.7, "ωB97M(2)": -9.4, "CCSD(T)": -9.4}, "spread_across_methods_in_powers_of_ten": 2.1, "in_ωB97M-V": {"set_by": "the products' parting", "ΔH_kJ_per_mol": 370, "log10_of_the_prefactor_of_exp(−ΔH/RT)_per_s": 18.9}}}, "species": [{"species": "LaCl2(NEtMe)", "name": "dichloro(ethylmethylamido)lanthanum", "formula": "C3H8Cl2LaN", "spin": "singlet", "starts_relaxed": {"by the learned potential": 32, "by DFT, until clearly higher": 3}, "in_PBE0-D3(BJ)": {"bonds_to_the_centre": [{"ligand": "Cl", "count": 2, "distances_Å": {"La–Cl": 2.624}, "bond_order": 0.91, "relaxed_force_constant_N_per_m": 142, "ligand's_intrinsic_charge_e": -0.46}, {"ligand": "NEtMe", "count": 1, "distances_Å": {"La–N": 2.203}, "bond_order": 1.1, "relaxed_force_constant_N_per_m": 222, "ligand's_intrinsic_charge_e": -0.25}], "angles_degrees": {"Cl–La–Cl": [125], "Cl–La–N": [115, 120]}, "centre's_charge_e": {"intrinsic": 1.16, "Bader": 2.06}, "dipole_moment_D": 4.11, "highest_filled_level_eV": -6.67, "orbital_gap_eV": 4.73, "zero_point_energy_kJ_per_mol": 290.8, "entropy_at_298_K_J_per_mol_K": 453, "strongest_harmonic_infrared_bands_[cm⁻¹,km/mol]": [[291, 53], [307, 147], [1257, 92], [2966, 172], [3032, 68]], "atoms_Å": "La 0.000 0.000 0.000; Cl 2.082 -1.598 -0.027; Cl -0.301 2.112 -1.521; C -3.225 1.188 0.887; C -2.933 -0.083 1.660; N -1.629 -0.615 1.350; C -1.328 -1.825 2.081; H -3.200 1.019 -0.193; H -4.214 1.574 1.133; H -2.502 1.975 1.118; H -3.709 -0.832 1.439; H -3.012 0.119 2.739; H -2.038 -2.633 1.858; H -0.327 -2.203 1.824; H -1.339 -1.668 3.168"}}, {"species": "LaCl2", "name": "lanthanum dichloride", "formula": "Cl2La", "spin": "doublet", "⟨S²⟩_in_ωB97M-V": 0.751, "starts_relaxed": {"by the learned potential": 8, "by DFT, until clearly higher": 3}, "in_PBE0-D3(BJ)": {"bonds_to_the_centre": [{"ligand": "Cl", "count": 2, "distances_Å": {"La–Cl": 2.543}, "bond_order": 1.11, "relaxed_force_constant_N_per_m": 169, "ligand's_intrinsic_charge_e": -0.36}], "angles_degrees": {"Cl–La–Cl": [116]}, "centre's_charge_e": {"intrinsic": 0.72, "Bader": 1.41}, "centre's_intrinsic_spin_population": 1.02, "dipole_moment_D": 4.86, "highest_filled_level_eV": -4.35, "orbital_gap_eV": 2.19, "zero_point_energy_kJ_per_mol": 4.2, "entropy_at_298_K_J_per_mol_K": 317, "strongest_harmonic_infrared_bands_[cm⁻¹,km/mol]": [[323, 160]], "atoms_Å": "La 0.000 0.000 0.000; Cl -2.368 -0.686 0.623; Cl 1.252 -1.591 -1.539"}}, {"species": "NEtMe", "name": "ethylmethylaminyl radical", "formula": "C3H8N", "smiles": "CC[N]C", "spin": "doublet", "⟨S²⟩_in_ωB97M-V": 0.754}], "run_times": ["search over shapes, conformers and spins, with the learned potential OrbMol-v2, 3 runs (3 to 15 atoms): 11 to 61 s each on 4 vCPUs (AMD EPYC, Intel Xeon).", "PBE0-D3(BJ) relaxations and vibrations, in the DFT code (15 atoms): 437 s on 8 vCPUs (AMD EPYC).", "single points in four functionals, with PBE0's charges and bond orders, in the DFT code (15 atoms): 139 s on 8 vCPUs (AMD EPYC).", "PBE0-D3(BJ) relaxations and vibrations, in the DFT code, 2 runs (3 to 12 atoms): 32 to 355 s each on 4 vCPUs (AMD EPYC).", "single points in four functionals, with PBE0's charges and bond orders, in the DFT code, 2 runs (3 to 12 atoms): 47 to 116 s each on 4 vCPUs (AMD EPYC).", "PBE0 single points without and with spin–orbit coupling, in the DFT code (15 atoms): 14 s on 8 vCPUs (AMD EPYC).", "CCSD(T) in a triple-zeta basis, and MP2 in a quadruple-zeta one, in the DFT code (15 atoms): 393 s on 16 vCPUs (AMD EPYC).", "PBE0 single points without and with spin–orbit coupling, in the DFT code, 2 runs (3 to 12 atoms): 23 to 33 s each on 4 vCPUs (AMD EPYC).", "CCSD(T) in a triple-zeta basis, and MP2 in a quadruple-zeta one, in the DFT code, 2 runs (3 to 12 atoms): 94 to 99 s each on 8 vCPUs (AMD EPYC).", "PBE0-D3(BJ) single points of the two unrelaxed fragments, in the DFT code (3 atoms): 21 s on 4 vCPUs (AMD EPYC)."]}